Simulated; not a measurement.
{"formula": "Ag3Au12Al", "space_group": "P4/mmm", "property": "Bader charges", "method": {"name": "r²SCAN, with Bader's analysis of the density", "program": "our DFT code", "known_error": "In our tests on over 100 crystals, our DFT code's and VASP's mean charges of an element differed by 0.01 e in the median, and by about 0.3 e at most, in perchlorates, where our DFT code's match a calculation with all the electrons."}, "notes": ["Sites are numbered by element in the order of the structure's list, and are given only where an element's atoms differ by 0.05 e or more.", "A Bader charge is not an oxidation state: in a salt it's usually smaller, and in an alloy it also counts how the atoms share the space.", "Our own script averages the atoms' charges, and gives any maximum of the density on a bond between two like atoms of a non-metal or metalloid to those atoms.", "Electrons between the atoms, as in an electride, count as an atom's unless the density has a maximum there.", "The values leave out spin–orbit coupling."], "values": {"mean_charges_e": {"Ag": 0.29, "Au": -0.22, "Al": 1.72}, "charges_of_unlike_sites_e": {"Au1": -0.1, "Au2": -0.43, "Au3": -0.11, "Au4": -0.1, "Au5": -0.35}, "mean_basin_volumes_Å3": {"Ag": 15.2, "Au": 18.5, "Al": 8.0}}, "structure": {"cell": {"a": 4.113, "c": 16.315}, "sites": [["Ag", "1a", 0, 0, 0], ["Ag", "2g", 0, 0, 0.2515], ["Au", "1c", 0.5, 0.5, 0], ["Au", "1d", 0.5, 0.5, 0.5], ["Au", "2h", 0.5, 0.5, 0.2522], ["Au", "4i", 0, 0.5, 0.1259], ["Au", "4i", 0, 0.5, 0.38], ["Al", "1b", 0, 0, 0.5]], "relaxed_in": "r²SCAN", "starting_structure": "a calculated one from the Alexandria database"}, "ground_state": {"method": "r²SCAN", "program": "our DFT code", "energy_above_hull_meV_per_atom": 19, "magnetic_order": "none"}, "run_times": {"this_property": ["Our DFT code, r²SCAN single point with Bader charges (16 atoms, 768 k-points): 25 s on 16 vCPUs (Intel Xeon)."]}}